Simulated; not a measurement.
{"formula": "CsNa2PuCl6", "space_group": "R3", "property": "effective masses", "method": {"name": "r²SCAN+rVV10 without spin–orbit coupling or phonons, as the bare bands' conductivity masses, averaged over each edge's carriers at 300 K", "program": "The DFT code and BoltzTraP2 26.3.1"}, "notes": ["A carrier's mass is the harmonic mean over directions.", "The distance to the next band is the least at one k-point, among the states within 0.1 eV of the edge.", "The masses are averaged over magnetic domains.", "A density-of-states mass is that of one band with both spins which would hold as many carriers.", "The moments are held in their order, which a real crystal may have lost at 300 K. Another order, even of nearly the same energy, can halve or double a heavy mass.", "Values are capped at 50 mₑ. A heavier mass is only rough, and the interpolation's noise can make it far too light.", "In reality an actinide's 5f bands are much changed by spin–orbit coupling and by correlation, which are left out, so the figures for any edge that is made of them are only a rough guide.", "Coordinates of k are in the reciprocal axes of the conventional cell.", "The remaining notes are on the crystal's structure and ground state.", "A partly filled 5f shell has several states in r²SCAN, and a calculation can end in one that is up to 0.1 eV per atom above the lowest, with another gap and another ranking of the magnetic orders.", "r²SCAN puts the filled 5f levels of plutonium too high and the empty ones too low, so the real gap may be much wider than r²SCAN's, as it was by 1.5 to 2 eV in our tests of three dioxides.", "With spin–orbit coupling a gap in r²SCAN+rVV10 is usually too narrow, so it needn't be nearer the real one than the gap without.", "r²SCAN+rVV10 can choose the wrong magnetic order, or give one to a crystal that really has none."], "caution": "Some of these results are doubtful; see the notes after them.", "values": {"electron_mass_mₑ": "over 50", "electron_masses_by_direction_mₑ": {"in the ab plane": "over 50", "along c": "over 50"}, "electron_density_of_states_mass_mₑ": 15, "effective_density_of_conduction_states_at_300_K_per_cm3": 1.5e+21, "conduction_bottom_at": "zone-boundary point k = (0, 0.5, 1)", "distance_to_the_next_conduction_band_of_its_spin_eV": 0.05, "distance_to_the_conduction_bottom_of_the_other_spin_eV": 1.65, "hole_mass_mₑ": "over 50", "hole_masses_by_direction_mₑ": {"in the ab plane": "over 50", "along c": "over 50"}, "hole_density_of_states_mass_mₑ": 24, "effective_density_of_valence_states_at_300_K_per_cm3": 3e+21, "valence_top_at": "zone-boundary point k = (0.5, 0, 0.5)", "distance_to_the_next_valence_band_of_its_spin_eV": 0.16, "distance_to_the_valence_top_of_the_other_spin_eV": 2.29}, "structure": {"cell": {"a": 7.191, "c": 19.561}, "sites": [["Cs", "3a", 0, 0, 0], ["Na", "3a", 0, 0, 0.2174], ["Na", "3a", 0, 0, 0.7366], ["Pu", "3a", 0, 0, 0.541], ["Cl", "9b", 0.0007, 0.3366, 0.4743], ["Cl", "9b", 0.1301, 0.7842, 0.3015]], "relaxed_in": "r²SCAN+rVV10", "starting_structure": "a calculated one from the Alexandria database"}, "ground_state": {"method": "r²SCAN+rVV10", "program": "dft", "energy_above_hull_meV_per_atom": 51, "magnetic_order": "ferromagnetic", "kind_of_order_is_decided_in_this_method": false}, "notes_on_the_results": {"notes": ["Electrons, whose edge lies at the zone-boundary point k = (0, 0.5, 1): 150 mₑ in the ab plane and 94 along c, with a harmonic mean of 130. Their density-of-states mass, that of one band with both spins which would hold as many carriers as all their valleys do, is 15.3 mₑ. At the edge's own wavevector, the next band of its spin lies 0.10 eV higher. Among the states within 0.1 eV of the edge, that vertical distance falls to about 0.05 eV. The other spin's edge lies about 1.65 eV higher.", "The valence band comes within 0.02 eV of its top at the zone-boundary point k = (0, 0.5, 1) too.", "Holes, whose edge lies at the zone-boundary point k = (0.5, 0, 0.5): 1700 mₑ in the ab plane and 9200 along c, with a harmonic mean of 2400. Their band comes within 0.02 eV of that edge at the zone-boundary point k = (0, 0.5, 1), where the gap counts as direct. Their density-of-states mass, that of one band with both spins which would hold as many carriers as all their valleys do, is 24.1 mₑ. At the edge's own wavevector, the next band of its spin lies 0.17 eV lower. Among the states within 0.1 eV of the edge, that vertical distance falls to about 0.16 eV. The other spin's edge lies about 2.29 eV lower.", "The gap of these bands, 1.10 eV, is well under HSE06's, 3.71, so their edges may be other states than the real ones, or have other shapes.", "The remaining notes are on the crystal's structure and ground state.", "The ground state's moments on plutonium are the spins alone, without the orbital moments that spin–orbit coupling brings. The real moments on plutonium, and their order, may be quite different, or they may vanish.", "The magnetic order is undecided, since the lowest states are too close to rank with confidence. The spins lie 7.1 Å or more apart and hardly couple, so they would be paramagnetic at all but the lowest temperatures.", "A distortion to a lower symmetry strains the crystal by up to 0.5% and shifts atoms by up to 0.03 Å, which is averaged out in the structure that is given."], "on_the_method": {"known_error": "We have no test on magnets or on bands as narrow as its electrons' and holes', whose masses depend strongly on the functional, and whose real carriers often hop as small polarons."}}, "run_times": {"this_property": ["r²SCAN+rVV10 single point with band energies, 4 runs (10 atoms, 150 k-points, spin-polarised): from 3.6 min (bands at 106 k-points) to 5.2 min (bands at 320 k-points) on 16 vCPUs (Intel Xeon), summing to 18 min.", "BoltzTraP2, band interpolation and Boltzmann transport (10 atoms, 5 bands, 106 irreducible k-points): 3 s on 4 vCPUs (Intel Xeon).", "Together these used 4.8 vCPU-hours."]}}